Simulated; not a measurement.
{"formula": "K3TeF", "space_group": "Pm-3m", "property": "band gap", "method": {"name": "HSE06, without phonons or spin–orbit coupling, but for the values that name the coupling", "program": "dft", "known_error": "In our tests on 150 semiconductors to which it gave 1 to 4 eV, HSE06 missed the measured gap by 0.3 eV on average, and was up to about 1 eV too narrow in ionic ones."}, "notes": ["The change that spin–orbit coupling makes to the gap is from HSE06 made self-consistent with it.", "In our tests on 16 gaps under 4 eV, HSE06 with the coupling was 0.2 eV narrower than measured on average, and it can be 1 eV narrower in an ionic crystal."], "structure": {"cell": {"a": 5.212}, "sites": [["K", "3c", 0, 0.5, 0.5], ["Te", "1a", 0, 0, 0], ["F", "1b", 0.5, 0.5, 0.5]], "relaxed_in": "r²SCAN+rVV10", "starting_structure": "a calculated one from the Open Quantum Materials Database"}, "values": {"band_gap_eV": 3.48, "gap_type": "direct", "valence_top_at": "Γ", "conduction_bottom_at": "Γ", "least_direct_gap_eV": 3.48, "band_gap_with_spin_orbit_eV": 3.24, "least_direct_gap_with_spin_orbit_eV": 3.24}, "ground_state": {"method": "r²SCAN+rVV10", "program": "dft", "energy_above_hull_meV_per_atom": 0, "band_gap_eV": 3.17, "band_gap_with_spin_orbit_eV": 2.95, "magnetic_order": "none"}, "run_times": {"this_property": ["HSE06 single point (5 atoms, 32 k-points): 5 s on 16 vCPUs (AMD EPYC).", "HSE06+SOC single point (5 atoms, 32 k-points): 13 s on 16 vCPUs (AMD EPYC).", "Together these used 4.8 vCPU-minutes."]}}